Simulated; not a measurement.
{"formula": "KTiBr3", "space_group": "P1", "property": "band gap", "method": {"name": "HSE06, without phonons or spin–orbit coupling", "program": "dft", "known_error": "In our tests on 44 magnetic insulators of 3d metals, HSE06 missed the measured gap, mostly an edge of absorption, by 0.7 eV on average, and was usually too wide."}, "notes": ["Excitations within a partly filled d shell can absorb light far below this gap.", "Coordinates of k are in the reciprocal axes of the conventional cell.", "The remaining notes are on the crystal's structure and ground state.", "r²SCAN+U+rVV10 can choose the wrong magnetic order, or give one to a crystal that really has none.", "With a U, an order of the d orbitals can distort a crystal far more than it really does."], "caution": "The crystal's structure or ground state is in some doubt; see the notes after the results.", "values": {"band_gap_eV": 2.59, "gap_type": "direct", "valence_top_at": "zone-boundary point k = (0.5, 0, 0.5)", "conduction_bottom_at": "zone-boundary point k = (0.5, 0, 0.5)", "least_direct_gap_eV": 2.59, "sizes_of_the_largest_moments_within_atomic_spheres_μB": {"Ti": 1.56}}, "structure": {"cell": {"a": 6.526, "b": 12.652, "c": 12.676, "alpha": 60.14, "beta": 89.93, "gamma": 89.94}, "sites": [["K", "1a", 0, 0, 0], ["K", "1a", 0.0006, 0.3114, 0.3479], ["K", "1a", 0.0021, 0.6487, 0.663], ["K", "1a", 0.4991, 0.6407, 0.34], ["K", "1a", 0.5006, 0.3283, 0.9923], ["K", "1a", 0.5034, 0.9918, 0.677], ["Ti", "1a", 0.138, 0.9854, 0.3363], ["Ti", "1a", 0.1387, 0.6534, 0.0031], ["Ti", "1a", 0.336, 0.3197, 0.6704], ["Ti", "1a", 0.6371, 0.653, 0.0041], ["Ti", "1a", 0.6396, 0.9861, 0.3361], ["Ti", "1a", 0.836, 0.3201, 0.6704], ["Br", "1a", 0.0844, 0.4969, 0.5077], ["Br", "1a", 0.0869, 0.1573, 0.6555], ["Br", "1a", 0.0895, 0.3073, 0.8466], ["Br", "1a", 0.3843, 0.4659, 0.1516], ["Br", "1a", 0.3859, 0.7982, 0.4775], ["Br", "1a", 0.3881, 0.6934, 0.8162], ["Br", "1a", 0.389, 0.0338, 0.1484], ["Br", "1a", 0.3889, 0.8008, 0.0442], ["Br", "1a", 0.3897, 0.1266, 0.384], ["Br", "1a", 0.585, 0.333, 0.4938], ["Br", "1a", 0.5862, 0.4831, 0.6842], ["Br", "1a", 0.5895, 0.1427, 0.8325], ["Br", "1a", 0.885, 0.5131, 0.9551], ["Br", "1a", 0.8852, 0.8386, 0.2952], ["Br", "1a", 0.8872, 0.6056, 0.1913], ["Br", "1a", 0.8881, 0.947, 0.5232], ["Br", "1a", 0.8897, 0.8411, 0.8627], ["Br", "1a", 0.8907, 0.1732, 0.188]], "relaxed_in": "r²SCAN+U+rVV10 (U = 1.4 eV on Ti)", "starting_structure": "a calculated one from the Materials Project"}, "ground_state": {"method": "r²SCAN+U+rVV10", "program": "dft", "energy_above_hull_meV_per_atom": 0, "band_gap_eV": 2.04, "magnetic_order": "ferrimagnetic"}, "notes_on_the_results": {"notes": ["Both edges belong to the spin of the positive moments.", "The conduction bands are as low at the zone-boundary point k = (0.5, 0.5, 0.5), to within 0.01 eV.", "The remaining notes are on the crystal's structure and ground state.", "The crystal's relaxation moved far from the starting structure.", "The crystal's structure is within 0.1 Å of space group P6_3.", "The crystal's relaxation began in space group P6_3 with 30 atoms in the primitive cell, and didn't keep that symmetry.", "Its opposed Ti moments are equal, as in an antiferromagnet, and it counts as ferrimagnetic only because no symmetry relates their sites."]}, "run_times": {"this_property": ["HSE06 single point with band energies (30 atoms, 8 k-points, bands at 5 k-points, spin-polarised): 3.1 min on 32 vCPUs (AMD EPYC)."]}}